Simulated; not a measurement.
{"property": "capture of carriers at a defect's level", "host": "bixbyite In₂O₃", "formula": "In2O3", "space_group": "Ia-3", "defect": "N on a site of O next to a vacancy of In", "symbol": "N_O–v_In", "level": "(+3/+2)", "lies_on": "site 2 of In's 2 kinds (6 O at a mean 2.19 Å in the crystal)", "series": ["Capture at the levels of N_O–v_In in bixbyite In₂O₃", "Capture at the (+3/+2) level of N_O in bixbyite In₂O₃, alone and with a neighbouring defect", "Capture at the (+3/+2) level of v_In in bixbyite In₂O₃, alone and with a neighbouring defect"], "method": "Every value is calculated by DFT, and not measured, in our plane-wave PAW DFT code. Each is under its method's name: the screened hybrid HSE06; DD-r²SCAN, which is r²SCAN with a share of 1/ε∞ = 0.232 of unscreened exact exchange; the middle-range hybrid HISS; or plain r²SCAN, whose gap is too narrow. The cell has 160 sites, on r²SCAN's lattice, with one mean-value k-point and smooth cutoffs centred on 510 eV (HSE06 and HISS) and 540 eV (DD-r²SCAN and r²SCAN). Each charge's start came from a search of many sites, shapes and spins in r²SCAN and HSE06, on an earlier build. HSE06 relaxed those starts. To find two states that a downhill path joins, one charge's structure is then given the other charge and relaxed. Each method relaxed both states at those spins, and followed each along the line through the minima, with closed shells kept unpolarised. Lower electronic states were searched for at both minima's structures, and not at the other points. The points take a looser SCF tolerance than the default, which moved a test's energy by under 0.2 meV. Where the carrier leaves its orbital on the defect, the difference of the two curves is extended as a straight line. Levels have Kumagai and Oba's correction (Phys. Rev. B 89, 195205), and count from that method's own band edges. The ions beyond the cell are added, as a second vibration that a point charge displaces, to the relaxation energies, Huang–Rhys factors, light, barriers and cross-sections. Cross-sections follow Alkauskas, Yan and Van de Walle (Phys. Rev. B 90, 075202), on each method's anharmonic curves. All take HSE06's electron–phonon coupling with the bands within 26 meV of the edge, uncorrected for the cell's charge, and a point charge's Sommerfeld factor at HSE06's harmonic mean mass. That analysis is by our own code. There is no spin–orbit coupling, dispersion term, vibrational entropy or narrowing of the gap by vibrations.", "lab_check": {"result": "This kind missed most of the marks that were set before it was compared with measurements. Only its levels passed. The figures are HSE06's, mostly for Si, Ge and GaN, and no gate oxide or silicon nitride was checked.", "levels": "Passed in HSE06 and DD-r²SCAN, and missed in the other two. 55 of 57 were found, and missed by 0.13 eV on average (10% of the gap), and by up to 0.67. DD-r²SCAN's missed by 0.13, HISS's by 0.18 and r²SCAN's by 0.28. Differences within a host missed by 0.14 eV, which is 90% of their mean size, though those over 0.2 eV had the right sign in 93% of pairs. The only three in oxides (Ga₂O₃ and ZnO) were all about 0.4 eV too shallow (34 to 71% of their depth). HSE06's gaps of GaN and AlN are 8% too narrow, and the other hybrids' 5 to 16% too wide. Oxides' gaps may be further off.", "relaxation_energies": "Missed. 20 were too large by 0.17 eV on average (53% of the measured mean), as an offset and not a factor, and the other hybrids' were larger still. In GaN about 0.07 eV of that comes from how the measured ones are defined. Changes within a host were good to 28%, and those over 0.1 eV had the right sign in 96% of pairs. Ten phonon energies were 37% too low, largely as they leave out the ions beyond the cell.", "light": "Missed. All 16 energies were too low, by 0.45 eV on average (17%; DD-r²SCAN's missed by 12% and HISS's by 11%) and by up to 1.3 in ZnO, though changes over 0.2 eV within a host all had the right sign. Ten widths in GaN were within 11% on average, but their order was unreliable.", "cross_sections": "Missed badly. 30 of 44 got a value. The 16 that release under three times their relaxation energy were off by a median factor of 10, and by up to 10⁵. The other 14 were off by a median factor of about 6,000, and by up to 10¹⁰ or more, nearly all too low, as were all 7 at attractive centres.", "barriers": "Missed. The cross-sections' own had a value for only 11, which missed by 0.02 eV on average, or as much as their size. Of the 16 classical barriers on the curves, 8 were under 0.1 eV, and the rest were 0.12 to 2.3 eV. So a high barrier or a small cross-section here doesn't show that the real capture is slow."}, "known_error": "A random sample, of 69 levels of 25 defects, was repeated in HSE06 in a cell about twice as large, at one k-point. In gaps over 2 eV the levels moved by 0.3% of the gap on average, the relaxation energies by 1.5% of their mean and the barriers by 5% of theirs. In narrower gaps those were 1.3%, 7% and 27%, the last mostly in a few cases. Cross-sections typically moved under twofold, but at worst by over 10⁵ (in Ge). By the later, fuller set of those repeats, about one in nine distances between the minima, and one in seven Huang–Rhys factors, moved by 10% or more. Searching 26 crossings in all coordinates changed their barriers by about 20% of their mean, and lowered 5 by over 0.1 eV. In a small cell, VASP's HSE06 repeated 172 sums of the two relaxation energies to 0.3% of their mean in the wider gaps, and to 0.5% in the narrower. In one more it ended in another electronic state, and was 55% higher. A barrier that rests on an extended curve is rough. Searching 61 defects again, with three times the random moves, found a lower state at 7 of their 183 stable charges (4%).", "definitions": "Q is the mass-weighted distance along the straight line from the higher charge's minimum (x = 0) to the lower's (x = 1). A charge's relaxation energy is its energy at the other's structure above its own minimum. Its phonon energy is from the cell's curvature along Q about that minimum, and its Huang–Rhys factor counts the phonons in its relaxation. A barrier on the curves is the least classical energy at which the two states meet, with the carrier at its band's edge. Tunnelling or a crossing off the line can make a real activation energy far lower, and a repulsive centre's field adds to it. Marcus's is (released − λ)²/4λ, for the mean relaxation energy λ, where the two are within twofold. A capture is inverted if it releases more than the final charge's relaxation energy. Light's energies are vertical ones, between the level and that band's edge. They're given where they lie in the gap and both charges keep the carrier on the defect, and don't show that it glows. A width is at half height, for a Gaussian. It takes one vibration along the line for all those in the cell, and so is narrower than they would give wherever soft and stiff ones both take part. A cross-section is for direct capture by many phonons alone, into one final structure, and is the coefficient over √(3kT/m), with the density-of-states mass. It leaves out capture through excited or hydrogen-like states, other vibrations, Auger capture and light, so a real one can be far larger. The carrier is taken to be in its band, though many oxides trap holes by themselves. A host's atom between the sites, with an empty site beside it, has sometimes just swung aside by about 1 Å, with its bonds whole. A small v is a vacancy.", "notes_with_values_in_HSE06_unless_they_name_another_method": ["In this host HSE06 traps a hole with no defect, about 0.12 eV from its band's edge. So a defect binds one only by as much as its level is deeper than that.", "Some of these results are doubtful; see the notes after them."], "band_gap_eV": {"HSE06": 2.6, "DD-r²SCAN": 3.52, "HISS": 3.55, "r²SCAN": 1.67}, "level_above_valence_band_eV": {"HSE06": 0.26, "DD-r²SCAN": 0.84, "HISS": 0.8, "r²SCAN": -0.33}, "distance_between_the_minima_u½Å": {"HSE06": 2.95, "DD-r²SCAN": 3.04, "HISS": 3.12, "r²SCAN": 2.07}, "longest_move_of_an_atom_Å": {"HSE06": 0.17, "DD-r²SCAN": 0.17, "HISS": 0.18, "r²SCAN": 0.11}, "part_of_each_relaxation_energy_from_ions_beyond_the_cell_eV": 0.22, "states": [{"charge": 3, "net_spin_μB": 1, "structure_in_HSE06": "One N lies between the sites, with 2 O at 1.24 to 1.25 Å. A 6-fold site of In is empty, 1.14 Å from the N. A 4-fold site of O is empty, 2.45 Å from the N. The two empty sites are 2.21 Å apart.", "relaxation_is_a_rough_one_from_an_extended_curve_in": "HSE06 and r²SCAN", "relaxation_energy_eV": {"HSE06": 0.91, "DD-r²SCAN": 1.05, "HISS": 1.18, "r²SCAN": 0.48}, "phonon_energy_meV": {"HSE06": 26, "DD-r²SCAN": 27, "HISS": 28, "r²SCAN": 22}, "Huang_Rhys_factor": {"HSE06": 29.0, "DD-r²SCAN": 33.0, "HISS": 37.0, "r²SCAN": 15.0}}, {"charge": 2, "net_spin_μB": 0, "structure_in_HSE06": "One N lies between the sites, with 2 O at 1.24 to 1.25 Å. A 6-fold site of In is empty, 1.12 Å from the N. A 4-fold site of O is empty, 2.43 Å from the N. The two empty sites are 2.21 Å apart.", "relaxation_energy_eV": {"HSE06": 1.09, "DD-r²SCAN": 1.16, "HISS": 1.25, "r²SCAN": 0.66}, "phonon_energy_meV": {"HSE06": 30, "DD-r²SCAN": 31, "HISS": 31, "r²SCAN": 30}, "Huang_Rhys_factor": {"HSE06": 32.0, "DD-r²SCAN": 34.0, "HISS": 36.0, "r²SCAN": 18.0}}], "electron_capture": {"reaction": "N_O–v_In(+3) + e⁻ → N_O–v_In(+2)", "centre": "attractive", "energy_released_eV": {"HSE06": 2.34, "DD-r²SCAN": 2.68, "HISS": 2.74, "r²SCAN": 2.0}, "Marcus's_barrier_eV": {"HSE06": 0.45, "DD-r²SCAN": 0.56, "HISS": 0.48, "r²SCAN": 0.89}, "emitted_light_eV": {"HSE06": 1.26, "DD-r²SCAN": 1.52, "HISS": 1.5, "r²SCAN": 1.34}, "its_width_at_0_K_eV": {"HSE06": 0.47, "DD-r²SCAN": 0.48, "HISS": 0.5, "r²SCAN": 0.42}, "doubts_on_the_cross_section": "An attractive centre often captures much faster through its hydrogen-like states.", "direct_multiphonon_cross_section_at_300_K_cm²": {"HSE06": 9.2e-18, "DD-r²SCAN": 2.4e-19, "HISS": 7.2e-19, "r²SCAN": 9.5e-19}, "its_range_among_the_hybrids_in_decades": 1.6, "in_HSE06": {"coupling_eV_per_u½Å": 0.065, "coupling_taken_at": "N_O–v_In(+3)", "Sommerfeld_factor_at_300_K": 22.0, "coefficient_at_300_K_cm³_per_s": 2.3e-10, "cross_section_cm²": {"150 K": 7.4e-19, "450 K": 6.3e-17}, "its_activation_energy_near_300_K_eV": 0.12}}, "hole_capture": {"reaction": "N_O–v_In(+2) + h⁺ → N_O–v_In(+3)", "centre": "repulsive", "energy_released_eV": {"HSE06": 0.26, "DD-r²SCAN": 0.84, "HISS": 0.8, "r²SCAN": -0.33}, "barrier_on_the_curves_eV": {"DD-r²SCAN": 0.01, "HISS": 0.03}, "Marcus's_barrier_eV": {"HSE06": 0.14, "DD-r²SCAN": 0.02, "HISS": 0.03, "r²SCAN": 0.36}, "absorbed_light_that_frees_the_carrier_eV": {"HSE06": 1.35, "DD-r²SCAN": 2.0, "HISS": 2.05, "r²SCAN": 0.33}, "doubts_on_the_cross_section": "A point charge overstates the repulsion of so heavy or weakly screened a carrier.", "direct_multiphonon_cross_section_at_300_K_cm²": {"HSE06": "under 1e-24", "DD-r²SCAN": "under 1e-24", "HISS": "under 1e-24", "r²SCAN": "under 1e-24"}, "in_HSE06": {"coupling_eV_per_u½Å": 0.0087, "coupling_taken_at": "N_O–v_In(+3)", "Sommerfeld_factor_at_300_K": 2.3e-10}}, "agreement_between_methods": {"the_level_lies": {"in the gap's lower half": "HSE06, DD-r²SCAN and HISS", "outside the gap": "r²SCAN"}, "the_lower_barrier_on_the_curves_is": {"the hole's": "HSE06, DD-r²SCAN, HISS and r²SCAN"}, "the_electron's_capture_is": {"inverted": "HSE06, DD-r²SCAN, HISS and r²SCAN"}, "the_hole's_capture_is": {"not inverted": "HSE06, DD-r²SCAN, HISS and r²SCAN"}, "range_of_λ_among_the_hybrids_as_percent_of_its_mean": 19}, "atoms_in_HSE06": {"orbital_that_takes_the_carrier": "By Löwdin's projections at x = 0.5 and one k-point, which can make like atoms differ, it has 77% on O5 (mostly p), and 3% on the half of the atoms that is furthest from the defect.", "bonds_and_near_distances_that_change_most_Å_from_+3_to_+2": ["O5–In4 2.272 → 2.104", "In6–O5 2.175 → 2.047", "O5–In5 2.187 → 2.073", "O3–O4 3.873 → 3.962", "In5–O11 2.131 → 2.219", "O5–O4 2.982 → 3.058", "O1–O3 3.964 → 4.034", "In6–O12 2.161 → 2.223", "In6–O10 2.175 → 2.236"], "columns": "atom | place at x = 0, in Å from the defect's middle | move to x = 1, in Å | moments at x = 0 and 1, in μB | Bader charges likewise", "nearest_atoms": ["N1 | 0.21 -0.34 0.96 | 0.01 0.00 -0.02 | 0.00 0.00 | 0.61 0.61", "O1 | -0.01 -1.50 1.32 | -0.04 0.03 0.03 | 0.00 0.00 | -0.70 -0.71", "O2 | 1.26 0.15 1.41 | 0.00 -0.01 -0.01 | 0.00 0.00 | -0.72 -0.72", "O3 | 2.00 0.65 -1.32 | 0.01 0.05 -0.02 | 0.01 0.00 | -1.27 -1.27", "In1 | -2.42 1.99 0.35 | -0.01 0.01 0.00 | 0.00 0.00 | 1.92 1.92", "O4 | -0.93 -1.88 -1.35 | -0.06 -0.01 0.00 | 0.02 0.00 | -1.27 -1.28", "In2 | -1.97 -0.42 -2.37 | 0.00 -0.01 0.00 | 0.00 0.00 | 1.94 1.93", "In3 | 0.75 1.93 -2.42 | 0.00 0.01 0.00 | 0.00 0.00 | 1.92 1.92", "O5 | 1.98 -2.41 -1.00 | 0.04 0.07 0.00 | 0.86 0.00 | -0.74 -1.28", "O6 | -3.25 0.50 -0.90 | -0.01 0.00 0.00 | 0.00 0.00 | -1.29 -1.29", "O7 | -0.40 0.50 -3.50 | -0.01 0.01 0.00 | 0.00 0.00 | -1.29 -1.29", "O8 | -0.75 2.79 1.27 | -0.01 0.00 0.00 | 0.00 0.00 | -1.30 -1.30", "In4 | 3.06 -0.89 -2.29 | -0.04 -0.07 0.08 | 0.01 0.00 | 1.99 1.98", "In5 | 0.45 -3.14 -2.38 | 0.11 0.03 0.12 | 0.01 0.00 | 1.99 1.99", "In6 | 3.53 -3.20 0.32 | -0.08 0.03 -0.10 | 0.01 0.00 | 1.99 1.98", "O9 | 4.60 -1.73 -0.93 | 0.11 -0.01 -0.01 | 0.02 0.00 | -1.29 -1.31", "O10 | 4.25 -1.83 1.85 | -0.01 0.00 -0.02 | 0.00 0.00 | -1.30 -1.31", "O11 | -0.81 -4.16 -3.76 | 0.03 0.04 0.06 | 0.00 0.00 | -1.31 -1.31", "O12 | 4.70 -4.60 1.47 | -0.03 0.03 -0.03 | 0.00 0.00 | -1.31 -1.31"]}, "curves_in_HSE06": {"columns": "x | Q in u½Å | the cell's energy in eV above its own minimum, of N_O–v_In(+3) | of N_O–v_In(+2). Brackets mark a point that the curve leaves out, as one charge's electrons are changing their state there or before it, and a dash one that wasn't obtained.", "points": ["-1.94 | -5.72 | 2.591 | 5.798", "-1.41 | -4.15 | 1.392 | 4.226", "-0.91 | -2.69 | 0.594 | 2.854", "-0.44 | -1.29 | 0.140 | 1.707", "0.00 | 0.00 | 0.000 | 0.863", "0.25 | 0.74 | 0.046 | 0.498", "0.50 | 1.48 | 0.180 | 0.227", "0.75 | 2.21 | 0.392 | 0.058", "1.00 | 2.95 | (0.638) | 0.000", "1.39 | 4.11 | (0.971) | 0.151", "1.77 | 5.23 | – | 0.615", "2.15 | 6.34 | – | 1.417", "2.52 | 7.45 | – | 2.621"]}, "host_crystal": {"primitive_cell_Å": ["5.0785 5.0785 5.0785", "5.0785 -5.0785 -5.0785", "-5.0785 5.0785 -5.0785"], "supercell_matrix": [[-1, 1, 0], [-1, -1, -2], [-1, -2, -1]], "nearest_image_Å": 14.4, "means_over_directions_in_r²SCAN": {"optical_permittivity": 4.31, "static_permittivity": 10.5, "mean_longitudinal_optical_phonon_meV": 70}, "masses_of_one_band_and_valley_in_HSE06": {"electron": {"density_of_states": 0.22, "harmonic_mean": 0.22}, "hole": {"density_of_states": 5.0, "harmonic_mean": 4.4}}}, "notes_on_the_results": {"notes_with_values_in_HSE06_unless_they_name_another_method": ["In N_O–v_In(+3), N has left its site.", "N_O–v_In(+3) is never the lowest charge (a negative U), by at least 0.77 eV: +4 and +2 are equal at 1.03 eV from the valence band's edge.", "The search for starts, in HSE06 or r²SCAN, met a state a little under its own lowest N_O–v_In(+3), at this charge or another, in which the host had rearranged further or another defect had formed. That state wasn't taken as a start.", "In N_O–v_In(+2), N has left its site.", "In r²SCAN the level lies outside the gap, so one of the two charges would give up its carrier to a band.", "With no defect, this host traps two holes in HSE06 as an O–O bond, and this level is little deeper than that, if at all. "]}, "run_times": ["HSE06 relaxation and search for lower electronic states in our DFT code, 3 runs (159 atoms): 22 to 35 s each on one H100.", "HSE06 in our DFT code: both charges' relaxations, the points of both curves, and the searches for lower electronic states (159 atoms): 282 s on one H100.", "HSE06 relaxation of the perfect supercell, and band edges in the primitive cell, in our DFT code (160 atoms): 18 s on one H200.", "HSE06 electron–phonon couplings with the band edges in our DFT code (159 atoms): 252 s on one H100.", "DD-r²SCAN in our DFT code: both charges' relaxations, the points of both curves, and the searches for lower electronic states (159 atoms): 291 s on one H100.", "DD-r²SCAN relaxation of the perfect supercell, and band edges in the primitive cell, in our DFT code (160 atoms): 17 s on one H100.", "HISS in our DFT code: both charges' relaxations, the points of both curves, and the searches for lower electronic states (159 atoms): 282 s on one H100.", "HISS relaxation of the perfect supercell, and band edges in the primitive cell, in our DFT code (160 atoms): 38 s on one H200.", "r²SCAN in our DFT code: both charges' relaxations, the points of both curves, and the searches for lower electronic states (159 atoms): 1,051 s on 32 vCPUs (AMD EPYC 9755).", "r²SCAN relaxation of the perfect supercell, and band edges in the primitive cell, in our DFT code (160 atoms): 28 s on 32 vCPUs (AMD EPYC)."]}